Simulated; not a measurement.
{"formula": "CsTb5S8", "space_group": "C2/m", "property": "refractive index and optical absorption", "method": {"name": "r²SCAN+rVV10 by independent particles, moved to HSE06's gap, without excitons, local fields, phonons or spin–orbit coupling", "program": "our DFT code", "known_error": "We have no test with 4f electrons held in the core, and in our tests on 54 other crystals with direct gaps over 1.2 eV, it missed the refractive index measured below the gap by 3% on average."}, "notes": ["The 4f electrons of Tb are held in the core, so every transition from or to them is missing, and the real crystal can absorb light below these onsets.", "The onsets share the error of HSE06's gap. In our tests on six semiconductors with 4f electrons in the core, HSE06's gap was narrower than the measured one, mostly an edge of absorption, by 0.35 eV on average and by up to 0.6.", "Coordinates of k are in the reciprocal axes of the conventional cell.", "The remaining notes are on the crystal's structure and ground state.", "Tb is calculated as trivalent, with its 4f electrons held in the core, so their moment and levels are left out. Its PAW file is pslibrary's, regenerated with an added f projector that was set by agreement with VASP.", "The gap in r²SCAN+rVV10 is usually too narrow, but the 4f levels that are left out, above all Pr's and Tb's, can really lie inside a wide gap, and make the real one narrower still."], "values": {"refractive_index_at_long_wavelengths": 2.29, "electronic_permittivity": 5.23, "refractive_index_at_589_nm": 2.41, "refractive_index_at_589_nm_by_polarisation": {"at 17° from c": 2.35, "at 30° from a": 2.42, "along b": 2.47}, "birefringence_at_long_wavelengths": 0.098, "birefringence_at_589_nm": 0.123, "abbe_number": 13, "onset_of_direct_absorption_at_1_per_μm_eV": 3.23, "onset_above_band_gap_eV": 0.25, "onset_of_direct_absorption_at_10_per_μm_eV": 3.73, "direct_absorption_at_589_nm_per_μm": 0, "efficiency_of_an_ideal_solar_cell_0.5_μm_thick_by_direct_absorption_percent": 2.1}, "structure": {"cell": {"a": 20.396, "b": 3.997, "c": 9.594, "beta": 103.48}, "sites": [["Cs", "2a", 0, 0, 0], ["Tb", "2d", 0, 0.5, 0.5], ["Tb", "4i", 0.1564, 0, 0.4452], ["Tb", "4i", 0.2008, 0, 0.8408], ["S", "4i", 0.0781, 0, 0.6453], ["S", "4i", 0.2736, 0, 0.3563], ["S", "4i", 0.3292, 0, 0.0008], ["S", "4i", 0.418, 0, 0.6907]], "relaxed_in": "r²SCAN+rVV10", "starting_structure": "a calculated one from the Alexandria database"}, "ground_state": {"method": "r²SCAN+rVV10", "program": "our DFT code", "energy_above_hull_meV_per_atom": 30, "magnetic_order_without_4f_moments": "none"}, "notes_on_the_results": {"notes": ["Every transition is moved up by 0.54 eV, which makes the least direct gap 3.11 eV, as in HSE06. The band gap in HSE06 is 2.98 eV, and without phonons nothing is absorbed between the two.", "The transition across r²SCAN+rVV10's least direct gap, at a point near k = (0.73, 0, 0.1), is weak: its Kane energy 2|p|²/m is 0.02 eV, as a mean over polarisations. The first transition at that point whose mean Kane energy is 1 eV or more lies 0.66 eV higher.", "Some polarisation reaches 1 per μm at 3.19 eV, and at 3.50 eV all of them do, a spread of 0.31 eV. The first polarisation lies along b and the last at 8° from a, 90° apart. In between, the strongest absorption falls back to 0.98 per μm, at 3.35 eV.", "Up to 10 eV, the mean ε₂, smoothed by 0.1 eV, has peaks of 6.3 at 4.6 eV and 7.2 at 7.4 eV.", "Sunlight (AM1.5G) offers 2.0 mA/cm² above the band gap of 2.98 eV, of which a film 500 nm thick on a mirror, with no reflection at its front, absorbs 0.9 by direct transitions. With only the radiative loss of a perfect absorber with that gap, a film's efficiency would be 2.1%."]}, "run_times": {"this_property": ["Our DFT code, HSE06 single point with band energies (14 atoms, 36 k-points, bands at 5 k-points): 4.2 min on 16 vCPUs (Intel Xeon).", "Our DFT code, r²SCAN+rVV10 single point with independent-particle optics (14 atoms, 60 k-points, 150 bands, k·p interpolation between the k-points): 2.9 min on 4 vCPUs (Intel Xeon).", "Our DFT code, r²SCAN+rVV10 single point with independent-particle optics (14 atoms, 60 k-points, 1 k-point for the optics, 55 empty bands): 67 s on 4 vCPUs (Intel Xeon).", "Together these used 83 vCPU-minutes."]}}